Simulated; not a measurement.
{"formula": "Sr2YS3", "space_group": "P-3m1", "property": "Bader charges", "method": {"name": "r²SCAN, with Bader's analysis of the density", "program": "our DFT code", "known_error": "In our tests on over 100 crystals, our DFT code's and VASP's mean charges of an element differed by 0.01 e in the median, and by about 0.3 e at most, in perchlorates, where our DFT code's match a calculation with all the electrons."}, "notes": ["Sites are numbered by element in the order of the structure's list, and are given only where an element's atoms differ by 0.05 e or more.", "A Bader charge is not an oxidation state: in a salt it's usually smaller, and in an alloy it also counts how the atoms share the space.", "Our own script averages the atoms' charges, and gives any maximum of the density on a bond between two like atoms of a non-metal or metalloid to those atoms.", "Electrons between the atoms, as in an electride, count as an atom's unless the density has a maximum there."], "structure": {"cell": {"a": 4.102, "c": 10.257}, "sites": [["Sr", "2d", "1/3", "2/3", 0.3274], ["Y", "1a", 0, 0, 0], ["S", "1b", 0, 0, 0.5], ["S", "2d", "1/3", "2/3", 0.8507]], "relaxed_in": "r²SCAN", "starting_structure": "a calculated one from the Open Quantum Materials Database"}, "values": {"mean_charges_e": {"Sr": 1.46, "Y": 1.84, "S": -1.59}, "charges_of_unlike_sites_e": {"S1": -1.55, "S2": -1.61}, "mean_basin_volumes_Å3": {"Sr": 18.5, "Y": 16.0, "S": 32.1}}, "ground_state": {"method": "r²SCAN", "program": "our DFT code", "energy_above_hull_meV_per_atom": 30, "magnetic_order": "none"}, "run_times": {"this_property": ["Our DFT code, r²SCAN single point with Bader charges (6 atoms, 576 k-points): 9 s on 4 vCPUs (AMD EPYC)."]}}